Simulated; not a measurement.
{"formula": "Sc2ZrS3", "space_group": "P6_3/mmc", "property": "Bader charges", "method": {"name": "r²SCAN, with Bader's analysis of the density", "program": "our DFT code", "known_error": "In our tests on over 100 crystals, our DFT code's and VASP's mean charges of an element differed by 0.01 e in the median, and by about 0.3 e at most, in perchlorates, where our DFT code's match a calculation with all the electrons."}, "notes": ["Sites are numbered by element in the order of the structure's list, and are given only where an element's atoms differ by 0.05 e or more.", "A Bader charge is not an oxidation state: in a salt it's usually smaller, and in an alloy it also counts how the atoms share the space.", "Our own script averages the atoms' charges, and gives any maximum of the density on a bond between two like atoms of a non-metal or metalloid to those atoms.", "Electrons between the atoms, as in an electride, count as an atom's unless the density has a maximum there."], "values": {"mean_charges_e": {"Sc": 1.61, "Zr": 1.53, "S": -1.58}, "charges_of_unlike_sites_e": {"S1": -1.7, "S2": -1.52}, "mean_basin_volumes_Å3": {"Sc": 10.6, "Zr": 15.7, "S": 23.2}}, "structure": {"cell": {"a": 3.6, "c": 18.961}, "sites": [["Sc", "4f", "1/3", "2/3", 0.0771], ["Zr", "2b", 0, 0, 0.25], ["S", "2a", 0, 0, 0], ["S", "4f", "1/3", "2/3", 0.6635]], "relaxed_in": "r²SCAN", "starting_structure": "a calculated one from the Alexandria database"}, "ground_state": {"method": "r²SCAN", "program": "our DFT code", "energy_above_hull_meV_per_atom": 90, "magnetic_order": "none"}, "run_times": {"this_property": ["Our DFT code, r²SCAN single point with Bader charges (12 atoms, 588 k-points): 18 s on 4 vCPUs (AMD EPYC)."]}}